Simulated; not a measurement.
{"formula": "LiTaO3", "space_group": "R-3c", "property": "infrared spectrum", "method": {"name": "r²SCAN, from the harmonic vibrations at Γ and the Born charges", "program": "dft", "known_error": "In our tests of r²SCAN on 200 measured infrared and Raman lines of 41 crystals, half of the frequencies were within 1.6% and nine in ten within 7%, soft ones worst, but no intensity was compared with a measurement."}, "notes": ["By symmetry, the optical modes are A1g + 4Eg, seen in Raman spectra alone; 3A2u + 5Eu, seen in infrared spectra alone; and 2A1u + 3A2g, seen in neither.", "Only a few kinds of bond are examined in naming a mode's motion, so it may also stretch others.", "The lines are at their harmonic, transverse frequencies, and a negative one is imaginary. Stability away from Γ wasn't calculated. Intensities are areas, averaged over directions and for a mole of the formula as it's written. A relative one has the largest as 100, and is null where symmetry forbids the line. Brackets give the direction of the field that is absorbed. Only the main shares of the kinetic energy are given.", "The values leave out spin–orbit coupling.", "The remaining notes are on the crystal's structure and ground state.", "In a wide-gap oxide of Ti, V, Nb, Ta, Mo or W, the gap in r²SCAN is typically 0 to 15% below the measured edge of absorption, by our tests."], "caution": "Some of these results are doubtful; see the notes after them.", "values": {"infrared_active_lines": 8, "strongest_line_cm-1": null, "as_calculated_for_the_unstable_structure": {"strongest_line_cm-1": 101, "its_intensity_km_per_mol": 1760, "total_intensity_km_per_mol": 8468, "highest_polar_longitudinal_frequency_cm-1": 840, "lines": [{"frequency_cm-1": -173, "symmetry": "A2u (∥ c)", "relative_intensity": 71, "raman_active": false, "kinetic_energy": "Li 57%, O 41%"}, {"frequency_cm-1": -94, "symmetry": "A2g", "relative_intensity": null, "raman_active": false, "kinetic_energy": "Li 93%"}, {"frequency_cm-1": 101, "symmetry": "Eu (⊥ c)", "relative_intensity": 100, "raman_active": false, "kinetic_energy": "Ta 59%, O 40%"}, {"frequency_cm-1": 145, "symmetry": "A2u (∥ c)", "relative_intensity": 41, "raman_active": false, "kinetic_energy": "O 40%, Li 39%, Ta 20%"}, {"frequency_cm-1": 192, "symmetry": "Eg", "relative_intensity": null, "raman_active": true, "kinetic_energy": "O 94%"}, {"frequency_cm-1": 203, "symmetry": "Eu (⊥ c)", "relative_intensity": 10, "raman_active": false, "kinetic_energy": "O 86%"}, {"frequency_cm-1": 236, "symmetry": "A1u", "relative_intensity": null, "raman_active": false, "kinetic_energy": "Ta 87%"}, {"frequency_cm-1": 325, "symmetry": "Eu (⊥ c)", "relative_intensity": 54, "raman_active": false, "kinetic_energy": "Ta 54%, O 38%"}, {"frequency_cm-1": 396, "symmetry": "A1g", "relative_intensity": null, "raman_active": true, "kinetic_energy": "O 100%"}, {"frequency_cm-1": 398, "symmetry": "A1u", "relative_intensity": null, "raman_active": false, "kinetic_energy": "O 87%"}, {"frequency_cm-1": 432, "symmetry": "Eg", "relative_intensity": null, "raman_active": true, "kinetic_energy": "Li 82%, O 18%", "motion": "stretches Li–O"}, {"frequency_cm-1": 438, "symmetry": "A2g", "relative_intensity": null, "raman_active": false, "kinetic_energy": "O 93%"}, {"frequency_cm-1": 441, "symmetry": "Eu (⊥ c)", "relative_intensity": 61, "raman_active": false, "kinetic_energy": "Li 84%, O 16%", "motion": "stretches Li–O"}, {"frequency_cm-1": 497, "symmetry": "Eg", "relative_intensity": null, "raman_active": true, "kinetic_energy": "O 88%", "motion": "stretches Li–O"}, {"frequency_cm-1": 517, "symmetry": "A2u (∥ c)", "relative_intensity": 65, "raman_active": false, "kinetic_energy": "O 99%", "motion": "stretches Ta–O"}, {"frequency_cm-1": 559, "symmetry": "Eu (⊥ c)", "relative_intensity": 80, "raman_active": false, "kinetic_energy": "O 100%", "motion": "stretches Ta–O"}, {"frequency_cm-1": 632, "symmetry": "Eg", "relative_intensity": null, "raman_active": true, "kinetic_energy": "O 100%", "motion": "stretches Ta–O"}, {"frequency_cm-1": 917, "symmetry": "A2g", "relative_intensity": null, "raman_active": false, "kinetic_energy": "O 100%", "motion": "stretches Ta–O"}]}}, "structure": {"cell": {"a": 5.181, "c": 13.685}, "sites": [["Li", "6a", 0, 0, 0.25], ["Ta", "6b", 0, 0, 0], ["O", "18e", 0.379, 0, 0.25]], "relaxed_in": "r²SCAN", "starting_structure": "a calculated one from the Open Quantum Materials Database"}, "ground_state": {"method": "r²SCAN", "program": "dft", "energy_above_hull_meV_per_atom": 17, "magnetic_order": "none"}, "notes_on_the_results": {"notes": ["No line or strength counts as a value, since the structure is unstable.", "The Born charges, as means over directions and each element's atoms, are 1.12 for Li, 7.82 for Ta and −2.98 for O. A line's dipole needn't follow from the mean Born charges, since their principal values run from −5.71 to −1.48 for O.", "An imaginary frequency means that in r²SCAN the crystal would distort along that vibration. Moving the atoms along the vibration at 173i cm⁻¹ would lower the space group to R3c.", "The remaining notes are on the crystal's structure and ground state.", "The crystal lies 17 meV per atom above another structure of this formula, a measured one (COD 2101846) in space group R3c."]}, "run_times": {"this_property": ["r²SCAN DFPT Γ-point phonons, permittivity and Born charges with their ground state (10 atoms, 108 k-points, further k-points of its own for the field's response): 18 s on 16 vCPUs (AMD EPYC)."]}}